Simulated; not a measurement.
{"formula": "KPuCl5", "space_group": "C2/c", "property": "orbital make-up of the electronic states", "method": {"name": "r²SCAN+U (U = 1 eV on Pu), with Löwdin's projections of the states", "program": "dft", "known_error": "We haven't tested it with a U on an f shell, and without a U another choice of orbitals often changes a share by 10 to 60% of itself, and typically moves a centre by 0.1 eV, or by 0.3 for an early metal's d and 0.7 for a metal's p."}, "notes": ["The DFT code projects the states on free atoms' orbitals, made orthogonal by Löwdin's method, and our own script averages over energy, so counts and shares are approximate.", "A shell's centre is the mean energy of the middle 80% of its filled states, over all its element's atoms, and its marks are the means around their 10% and 90% points. Its count includes its share of the bonds, so a formally empty shell has one too.", "Energies are from the valence-band top, and states are counted down to −12 eV, or −17 for K 3p, Pu 6d and Cl 3p. A shell may have gaps between its marks, so its centre is a mean and needn't be a level. Weight in a distant band can pull a mark far out, and the centre too.", "The U lowers the filled states of the shell that it acts on and raises the empty ones, so these figures depend on its size.", "In reality the 5f states of Pu are much changed by spin–orbit coupling and by correlation, which are left out, so their figures are only a rough guide.", "The shares of the highest filled and the lowest empty state are means over any states that are degenerate with them. Those within 0.3 eV can differ, since a flatter band nearby can outweigh that state.", "The rest of the states lies in shells that aren't named, such as most elements' outer s, or in no orbital, as between the atoms. Most metals' empty p shells aren't projected on, so their neighbours' counts and shares take in part of that weight.", "The d shell of Pu is wide enough to take in part of the neighbours' states, so its weight in the filled states can be too high.", "The remaining notes are on the crystal's structure and ground state.", "r²SCAN+U can choose the wrong magnetic order, or give one to a crystal that really has none."], "caution": "The crystal's structure or ground state is in some doubt; see the notes after the results.", "structure": {"cell": {"a": 11.974, "b": 8.339, "c": 10.599, "beta": 114.38}, "sites": [["K", "4e", 0, 0.4671, 0.25], ["Pu", "4a", 0, 0, 0], ["Cl", "4e", 0, 0.0747, 0.25], ["Cl", "8f", 0.0742, 0.2907, 1.0021], ["Cl", "8f", 0.217, 0.1094, 0.6186]], "relaxed_in": "r²SCAN+U (U = 1 eV on Pu)", "starting_structure": "a calculated one from the Alexandria database"}, "values": {"filled_shells": {"K 3p": {"electrons_per_atom": 6.0, "centre_eV": -11.54, "lower_mark_eV": -11.6, "upper_mark_eV": -11.5}, "Pu 6d": {"electrons_per_atom": 2.2, "centre_eV": null, "lower_mark_eV": null, "upper_mark_eV": -1.4}, "Pu 5f": {"electrons_per_atom": 4.8, "centre_eV": -1.64, "lower_mark_eV": -2.4, "upper_mark_eV": -0.4}, "Cl 3p": {"electrons_per_atom": 5.4, "centre_eV": -1.43, "lower_mark_eV": -2.6, "upper_mark_eV": -0.4}}, "shares_within_0.3_eV_of_the_valence_band_top_percent": {"Cl 3p": 72, "Pu 5f": 26, "the rest": 1}, "shares_within_0.3_eV_of_the_conduction_band_bottom_percent": {"Pu 5f": 89, "Cl 3p": 9, "the rest": 2}, "shares_of_the_highest_filled_state_percent": {"Cl 3p": 67, "Pu 5f": 32, "the rest": 1}, "shares_of_the_lowest_empty_state_percent": {"Pu 5f": 97, "Cl 3p": 2, "the rest": 1}, "other_spins_edge_below_the_valence_band_top_eV": 0.34, "other_spins_edge_above_the_conduction_band_bottom_eV": 1.04, "top_and_bottom_have_opposite_spins": false}, "ground_state": {"method": "r²SCAN+U", "program": "dft", "energy_above_hull_meV_per_atom": 39, "magnetic_order": "ferromagnetic", "kind_of_order_is_decided_in_this_method": false}, "notes_on_the_results": {"notes": ["Part of Pu 6d lies far down, among the s bands, which pull its lower mark down to −13.8 eV, and can pull its centre too, which comes out at −4.71 eV, so neither is given as a value.", "The highest energy at which K 3p holds most of the states is −11.46 eV, and the next band begins 7.60 eV above that.", "The remaining notes are on the crystal's structure and ground state.", "The ground state's moments on plutonium are the spins alone, without the orbital moments that spin–orbit coupling brings. The real moments on plutonium, and their order, may be quite different, or they may vanish.", "The magnetic order is undecided, since the lowest states are too close to rank with confidence.", "The electrons with a U may settle in several states, and this is the lowest that a search found in this cell."]}, "run_times": {"this_property": ["r²SCAN+U single point with density of states (14 atoms, 48 k-points, 486-point k-mesh for the density of states, spin-polarised): 2.3 min on 16 vCPUs (Intel Xeon)."]}}